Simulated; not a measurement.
{"property": "migration barrier of a dopant or an impurity", "host": "GeO2", "host_structure": "α-quartz", "guest": "B", "defect": "interstitial B", "charge": 1, "unpaired_electrons": 0, "choice_of_charge": "A rough first look in r²SCAN tried the charges +3, +1 and −1. This one was taken as the lowest of those over part of the gap. It needn't be the stable one at a given Fermi level.", "definition": "The highest point of the lowest path that was found on which the guest can travel without end in at least one direction, counted from the defect's lowest form (a form is a relaxed local minimum), at a fixed charge and spin. As for diffusion in equilibrium, the path needn't pass through that form, though a guest that starts there has to get out of it first. The guest may take a host atom's site while that atom stays beside it (within 3.3 Å for the lowest form, unless the path has a lower one, and about 4.7 Å on the way, or 0.3 Å more in the larger cell). It leaves out the energy to form the defect, and any trapping at others.", "method": "Plane-wave PAW DFT in our DFT code, on the host's r²SCAN lattice, with the supercell fixed and all atoms free. Forms were relaxed from many starts and joined by climbing-image elastic bands, in r²SCAN at 420 eV, in 72 sites with one mean-value k-point. The search then went on from its low forms and hops in 243 sites with the Γ point. In all it took 235 relaxations and 221 bands in r²SCAN. r²SCAN's barrier is from single points on the deciding structures, at 520 eV with one mean-value k-point. HSE06's adds to each of those the change from r²SCAN to HSE06 in the 72-site cell, where both relaxed the forms and the bands. HSE06 had no search of its own. The barrier has no spin polarisation. Single points at 420 eV, with the searches' k-points, then tested the lowest form and the highest saddle against r²SCAN's triplet and, if that lay under 2.5 eV above, against a start with opposite spins. Warnings about magnetism can come from those. A charged cell has a uniform background, and no correction, which would nearly cancel in a barrier. There is no zero-point, thermal, spin–orbit or added dispersion term.", "known_errors": "Against measured barriers of interstitials, r²SCAN missed 13 in covalent semiconductors, mostly silicon, by 0.11 eV on average (at worst 0.75 too low); 5 of H, Li and He in TiO₂, SnO₂ and In₂O₃ by 0.42 eV on average (at worst 1.15 too low); and 10 loosely measured ones, most in nitrides, by 0.43 eV on average (at worst 1.15 too low). HSE06 did about as well. None was of a halogen or in HfO₂, ZrO₂ or Al₂O₃, and a measured barrier can include trapping or be along a harder direction. The search can miss a lower form or path. A second one, with other random starts and twice the effort, moved 3 of 97 barriers by over 0.1 eV. VASP, on the same structures, came within 0.02 eV of 18 r²SCAN barriers of closed-shell defects in hosts with a gap, on average, and 0.11 at worst.", "migration_barrier_eV": {"r2SCAN": 2.8, "HSE06": 2.89}, "r2SCAN_barrier_is_for_travel": "in all three dimensions", "directions": {"about": "These are r²SCAN's as relaxed, and those by extent count from form A. Directions and planes are in the conventional cell, and stand for their equivalents, which together may span more dimensions than one path does. All but the lowest had a lighter search, and so are upper bounds.", "r2SCAN_barriers_by_extent_of_travel_eV": {"in all three dimensions": 2.8}}, "path": {"about": "Structures and energies here are r²SCAN's as relaxed, before the final single points, and energies count from form A. A letter stands for all of a form's copies by symmetry, and a hop may be taken either way. Up to five of the lowest forms are listed, with those on the path. Other atoms than those named may lie well off their sites.", "forms": {"A": {"r2SCAN_energy_eV": 0.0, "is": "B 1.0 Å from a site of Ge, with a displaced Ge atom 2.8 Å from it. Nearest to the guest are 3 O at 1.34 to 1.45 Å."}, "B": {"r2SCAN_energy_eV": 0.18, "is": "B 0.9 Å from a site of Ge, with a displaced Ge atom 2.8 Å from it. Nearest to the guest are 3 O at 1.35 to 1.42 Å."}, "C": {"r2SCAN_energy_eV": 0.3, "is": "B 0.9 Å from a site of Ge, with a displaced Ge atom 2.8 Å from it. Nearest to the guest are 3 O at 1.35 to 1.43 Å."}, "D": {"r2SCAN_energy_eV": 0.64, "is": "B 1.0 Å from a site of Ge, with a displaced Ge atom 2.6 Å from it. Nearest to the guest are 3 O at 1.36 to 1.38 Å."}, "E": {"r2SCAN_energy_eV": 0.68, "is": "B 0.9 Å from a site of Ge, with a displaced Ge atom 2.6 Å from it. Nearest to the guest are 3 O at 1.33 to 1.40 Å."}, "F": {"r2SCAN_energy_eV": 1.12, "is": "B between the sites. Nearest to the guest are 3 O at 1.33 to 1.51 Å."}, "G": {"r2SCAN_energy_eV": 1.12, "is": "B between the sites. Nearest to the guest are 3 O at 1.33 to 1.46 Å."}, "H": {"r2SCAN_energy_eV": 1.23, "is": "B between the sites. Nearest to the guest are 2 O at 1.33 Å and 1 O at 1.55 Å."}, "I": {"r2SCAN_energy_eV": 1.29, "is": "B between the sites, with a displaced Ge atom 2.1 Å from it. Nearest to the guest are 2 O at 1.33 Å and 1 Ge at 2.08 Å."}, "J": {"r2SCAN_energy_eV": 1.49, "is": "B 0.9 Å from a site of O, with a displaced O atom 1.3 Å from it. Nearest to the guest are 2 O at 1.30 to 1.44 Å and 1 Ge at 2.03 Å."}, "K": {"r2SCAN_energy_eV": 1.63, "is": "B between the sites. Nearest to the guest are 2 O at 1.34 to 1.35 Å and 1 Ge at 2.06 Å."}, "L": {"r2SCAN_energy_eV": 1.65, "is": "B between the sites. Nearest to the guest are 2 O at 1.32 to 1.46 Å and 1 Ge at 2.04 Å."}, "M": {"r2SCAN_energy_eV": 1.9, "is": "B between the sites. Nearest to the guest are 2 O at 1.30 to 1.44 Å and 1 Ge at 2.04 Å."}}, "hops": [{"hop": 1, "between": ["H", "A"], "largest_moves": "B by 1.4 Å", "r2SCAN_energies_along_it_eV": [1.23, 1.43, 1.0, 0.09, 0.0]}, {"hop": 2, "between": ["F", "H"], "largest_moves": "Ge by 1.6 Å", "r2SCAN_energies_along_it_eV": [1.12, 1.18, 1.32, 1.41, 1.34, 1.26, 1.23]}, {"hop": 3, "between": ["F", "I"], "largest_moves": "B by 1.5 Å", "r2SCAN_energies_along_it_eV": [1.12, 1.18, 1.64, 1.85, 1.42, 1.29]}, {"hop": 4, "between": ["I", "J"], "largest_moves": "B by 1.4 Å and Ge by 1.2 Å", "r2SCAN_energies_along_it_eV": [1.29, 1.43, 1.94, 2.08, 2.6, 2.02, 1.6, 1.49]}, {"hop": 5, "between": ["J", "K"], "largest_moves": "Ge by 1.2 Å, O by 1.0 Å, O by 1.0 Å and B by 0.7 Å", "r2SCAN_energies_along_it_eV": [1.49, 1.62, 2.34, 2.8, 2.47, 1.76, 1.63], "is_the_highest": true}, {"hop": 6, "between": ["M", "K"], "largest_moves": "Ge by 1.1 Å", "r2SCAN_energies_along_it_eV": [1.9, 2.03, 1.83, 1.66, 1.63]}, {"hop": 7, "between": ["M", "L"], "largest_moves": "B by 1.5 Å", "r2SCAN_energies_along_it_eV": [1.9, 2.04, 2.46, 2.02, 1.74, 1.65]}, {"hop": 8, "between": ["G", "L"], "largest_moves": "Ge by 1.8 Å, O by 1.5 Å and B by 0.7 Å", "r2SCAN_energies_along_it_eV": [1.12, 1.21, 1.33, 1.41, 1.78, 2.52, 2.07, 1.75, 1.65]}, {"hop": 9, "between": ["G", "E"], "largest_moves": "B by 1.4 Å and O by 1.0 Å", "r2SCAN_energies_along_it_eV": [1.12, 1.44, 1.04, 0.75, 0.7, 0.68]}, {"hop": 10, "between": ["A", "E"], "largest_moves": "B by 1.4 Å, Ge by 1.3 Å and O by 1.2 Å", "r2SCAN_energies_along_it_eV": [0.0, 0.21, 0.33, 0.62, 1.08, 0.75, 0.68]}], "a_sequence_of_hops_that_repeats": [1, 2, 3, 4, 5, 6, 7, 8, 9, 10], "at_the_highest_saddle": "Nearest to the guest are 2 O at 1.33 to 1.35 Å."}, "r2SCAN_as_relaxed_by_sites_in_the_supercell_eV": {"72": 2.74, "243": 2.8, "72, for the larger cell's form and saddle": 2.78}, "structures": {"about": "The cells are the host's r²SCAN ones. The atoms are those within 4.5 Å of the guest, in Å from it, as r²SCAN relaxed them. The saddle needn't lie beside the lowest form.", "space_group": "P3_121 (152)", "conventional_cell_ang": [[4.986, 0.0, 0.0], [-2.493, 4.318, 0.0], [0.0, 0.0, 5.677]], "supercell_ang": [[-7.48, 12.955, 0.0], [-7.48, -12.955, 0.0], [0.0, 8.637, 17.032]], "lowest_form": ["B 0.00 0.00 0.00", "O 0.40 -0.72 -1.05", "O 0.54 0.04 1.24", "O -1.19 0.80 -0.23", "O -1.67 -1.63 0.96", "Ge 0.86 1.55 2.10", "Ge -2.72 -0.28 0.53", "O 0.67 2.71 0.81", "Ge 0.87 -2.33 -1.52", "Ge -1.54 1.97 -1.59", "O 0.03 2.32 -2.20", "O 3.14 0.93 -0.21", "O 0.67 -3.39 -0.15", "O 3.14 -1.71 0.83", "O 2.46 1.32 2.72", "O 2.50 -2.16 -2.07", "O -2.66 -2.05 -2.03", "O -2.56 1.17 -2.76", "O -0.16 1.99 3.43", "O 0.22 0.04 -3.97", "Ge -1.68 -2.80 2.27", "Ge 0.89 1.58 -3.55", "O -2.74 1.20 2.67", "O -0.10 -2.90 -2.85", "O 2.51 1.35 -2.98", "O -2.26 3.39 -0.93", "O -0.06 -3.11 2.80", "Ge 4.16 -0.39 0.32", "Ge 3.34 2.00 -1.58", "Ge 1.73 3.99 0.30"], "highest_saddle": ["B 0.00 0.00 0.00", "O 0.49 1.23 -0.11", "O 0.31 -1.07 0.76", "Ge -1.99 -1.17 -0.10", "Ge -1.20 0.54 -1.93", "Ge 1.23 -0.90 2.33", "O -2.41 -0.73 1.53", "O 0.60 0.60 2.89", "Ge 1.07 2.85 0.36", "O 0.07 0.29 -3.08", "O -2.69 -0.34 -1.52", "O 0.82 -2.15 -2.10", "O 2.87 -0.81 1.76", "O -1.68 2.18 -2.11", "O 3.34 -0.43 -1.06", "O -2.37 2.54 0.79", "O -2.14 -2.87 -0.41", "O 2.70 2.58 0.85", "O 0.12 3.46 1.68", "Ge 0.90 -1.19 -3.57", "Ge 3.57 -1.50 0.30", "O 0.87 3.80 -1.08", "O 2.80 -3.00 -0.16", "O 0.84 -2.18 3.42", "Ge -1.54 3.22 2.17", "Ge 1.88 -3.45 -1.58", "Ge -0.59 0.92 4.15", "O -1.66 2.15 3.54", "O 3.32 2.16 -2.11"]}, "warnings_in_any_run_including_those_set_aside": {"cutoff_below_recommended": "The cutoff of 420 eV is below the recommended 500 eV.", "lost_moment": "An atom or the cell lost its initial magnetic moment.", "changed_spin": "The magnetic moment of an atom or the cell changed by 0.1 Bohr magnetons between two SCF runs.", "neb_end_point": "The last end point is at least 0.269 eV higher than another geometry on the same side of the energy maximum, so the barrier from this end point is underestimated.", "barrier_in_doubt": "The path is highest at an end point, so it has no barrier, to the accuracy of force_tolerance."}, "run_times": ["a first look at one charge, with several r²SCAN relaxations side by side, in our DFT code (73 atoms): 363 s on 16 vCPUs (AMD EPYC).", "a stretch of the search, which is many r²SCAN relaxations and elastic bands, in our DFT code, 6 runs (73 to 244 atoms): 2,502 to 6,445 s each on 16 vCPUs (AMD EPYC).", "r²SCAN single point, in our DFT code, 2 runs (73 atoms): 16 to 17 s each on 16 vCPUs (AMD EPYC).", "r²SCAN single point, at the higher cutoff and on the finer mesh, in our DFT code, 4 runs (244 atoms): 65 to 74 s each on 16 vCPUs (AMD EPYC).", "relaxations in r²SCAN and then in HSE06, in our DFT code, 2 runs (73 atoms): 72 to 79 s each on 16 vCPUs (AMD EPYC).", "elastic bands in r²SCAN and then in HSE06, with their ends' relaxations, in our DFT code, 2 runs (73 atoms): 380 to 404 s each on 16 vCPUs (AMD EPYC).", "HSE06 single point, in our DFT code (73 atoms): 41 s on 16 vCPUs (AMD EPYC).", "r²SCAN single points that test a closed shell against spin-polarised states, in our DFT code, 3 runs (73 to 244 atoms): 40 to 139 s each on 16 vCPUs (AMD EPYC)."]}